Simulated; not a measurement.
{"formula": "YBiO3", "space_group": "C2/c", "property": "relaxed structure and formation energy", "method": {"name": "r²SCAN", "program": "dft", "known_error": "On oxides and halides in our tests, it missed measured formation enthalpies by 0.07 eV per atom and volumes by 1% on average. Its competing phases and elements may have used any of our builds. Put on one zero, their energies agreed within 0.13 meV per atom in nine of ten, but about one magnetic run in fifty ended in another state."}, "notes": ["A learned potential took the relaxation's first steps, and DFT finished it. No distortion of lower symmetry was looked for, except any that an order of spins or orbitals brings, so the crystal may be unstable against one.", "The values with spin–orbit coupling rest on a further run, with no atom moved. All the others leave it out. In our tests on four compounds of Pb, formation energies lay 0.12 eV per atom below measured enthalpies on average without the coupling, and 0.03 below with it.", "The hull is built from a list of measured and predicted phases of these elements, in the same method. Most of those were relaxed by a learned potential and then loosely by DFT, which in a few left the potential's cell as it was.", "In our tests the cohesive energies of 22 transition metals missed by 0.4 eV per atom on average, and a compound carries its elements' errors in proportion.", "Without spin–orbit coupling, which lowers free atoms of Tl, Pb, Bi and Po, the cohesive energy is too high.", "A label such as Y1 counts that element's sites, in the structure's order.", "The formation energy is relative to hcp Y (ferromagnetic in r²SCAN, unlike the real metal; the moments lower that metal by about 40 meV per Y atom), rhombohedral Bi and O₂ molecules.", "With spin–orbit coupling a gap in r²SCAN is usually too narrow, so it needn't be nearer the real one than the gap without."], "values": {"formation_energy_eV_per_atom": -2.547, "energy_above_hull_meV_per_atom": 51, "cohesive_energy_eV_per_atom": 5.53, "band_gap_eV": 3.52, "gap_is_direct": false, "least_direct_gap_eV": 3.64, "density_g_per_cm3": 7.02, "volume_Å3_per_atom": 16.37, "magnetic_order": "none", "formation_energy_with_spin_orbit_eV_per_atom": -2.467, "band_gap_with_spin_orbit_eV": 3.31, "least_direct_gap_with_spin_orbit_eV": 3.43, "dimensions_of_bonding": 3, "is_polar": false, "nearest_neighbours_Å": {"Bi–O": 2.13, "Y–O": 2.23}, "neighbours": {"Y1": "6 O (2 at 2.25, 2 at 2.28 and 2 at 2.29 Å) [YO₆ octahedron, angles 76 to 104°]", "Y2": "6 O (2 at 2.23, 2 at 2.27 and 2 at 2.34 Å) [YO₆ octahedron, angles 75 to 109°]", "Bi": "4 O (3 at 2.13 to 2.17 and 1 at 2.63 Å) [BiO₃ trigonal pyramid]", "O1": "2 Bi at 2.17 and 2.63 Å and 2 Y at 2.27 and 2.28 Å", "O2": "1 Bi at 2.13 Å and 2 Y at 2.25 and 2.34 Å", "O3": "1 Bi at 2.15 Å and 2 Y at 2.23 and 2.29 Å"}, "shortest_distances_of_other_pairs_Å": {"Y–Bi": 3.34, "Bi–Bi": 3.91}, "lowest_mixture_of_other_formulas": [{"formula": "Y3Bi5O12", "space_group": "I-43m", "share_of_atoms": 0.8, "formation_energy_eV_per_atom": -2.28, "structure_is_by_analogy": true}, {"formula": "Y2O3", "space_group": "Ia-3", "share_of_atoms": 0.2, "formation_energy_eV_per_atom": -3.871, "structure_is_from": "the Materials Project"}], "energy_above_that_mixture_meV_per_atom": 51}, "measured": ["Measured on YBiO3 (defective fluorite-type cubic, Fm-3m): smallest direct gap 3.6 eV (film, spectroscopic ellipsometry and optical transmission)."], "structure": {"cell": {"a": 10.43, "b": 6.217, "c": 10.649, "beta": 108.51}, "sites": [["Y", "4c", 0.25, 0.25, 0], ["Y", "4e", 0, 0.2505, 0.25], ["Bi", "8f", 0.1363, 0.1623, 0.6357], ["O", "8f", 0.0765, 0.1672, 0.0787], ["O", "8f", 0.1492, 0.0371, 0.8253], ["O", "8f", 0.1709, 0.4577, 0.367]], "relaxed_in": "r²SCAN", "before_relaxation": {"source": "a guess, made by putting other elements into another crystal's structure, and relaxing or resizing it with learned potentials", "space_group": "C2/c", "cell": {"a": 10.521, "b": 6.206, "c": 10.7, "beta": 108.61}, "sites": [["Y", "4c", 0.25, 0.25, 0], ["Y", "4e", 0, 0.2473, 0.25], ["Bi", "8f", 0.139, 0.1629, 0.637], ["O", "8f", 0.0779, 0.1667, 0.0793], ["O", "8f", 0.1497, 0.0374, 0.8253], ["O", "8f", 0.1696, 0.4585, 0.3657]]}}, "notes_on_the_results": {"notes": ["Through its 6 O, each Y shares edges with 2 Bi, and corners with 6 Y (Y–O–Y 140 to 150°) and 4 Bi. Through its 4 O, Bi shares edges with 2 Y and 1 Bi, and corners with 4 Y.", "Only estimates put some other structures of this formula higher, so one may still be lower. They rest on stored DFT results in the DFT code's r²SCAN+D4, shifted by a fit to the scale of the DFT code's r²SCAN. Only the shift depends on structures that a learned potential relaxed. The nearest are in space groups R3c and R-3, and are estimated to lie about 20 and 30 meV per atom higher.", "The relaxed crystal is itself among the listed phases, one built by analogy.", "No moments survive from a start with parallel spins.", "The band gap is indirect, from a point near k = (0.31, 0.54, −0.43) to the zone-boundary point k = (1, 0, 0). The least direct gap lies at a point near k = (0.95, 0, −0.09). Here k is in the reciprocal axes of the conventional cell.", "Without spin–orbit coupling, a wide gap in r²SCAN of an oxide of Bi is typically within about 10% of the measured edge of absorption."]}, "run_times": {"relaxation_and_ground_state": ["The learned potential PET-MAD, first guess at the structure, which DFT may not use (20 atoms): 12 s on 4 vCPUs (Intel Xeon).", "r²SCAN single point, 2 runs (20 atoms): 9 s (24 k-points) and 17 s (30 k-points, spin-polarised) on 4 vCPUs (AMD EPYC).", "r²SCAN single point (20 atoms, 108 k-points): 11 s on 16 vCPUs (AMD EPYC).", "r²SCAN relaxation (20 atoms, 30 k-points, 6 steps): 9 s on 16 vCPUs (AMD EPYC).", "r²SCAN single point with band energies, 3 runs (20 atoms, 30 k-points): from 8 s (bands at 45 k-points) to 12 s (bands at 77 k-points) on 16 vCPUs (AMD EPYC), summing to 29 s.", "r²SCAN+SOC single point with band energies, 2 runs (20 atoms, 24 k-points): 18 s (bands at 12 k-points) and 20 s (with a search for the band edges over many further k-points) on 16 vCPUs (AMD EPYC).", "Together these used 26 vCPU-minutes."]}}